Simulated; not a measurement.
{"formula": "Y3MnCo8", "space_group": "R3m", "property": "orbital make-up of the electronic states", "method": {"name": "r²SCAN, with Löwdin's projections of the states", "program": "our DFT code", "known_error": "In our tests on 61 crystals, our DFT code and VASP agreed within 0.05 eV on a centre and 1 point on a share nine times in ten, but another choice of orbitals often changes a share by 10 to 60% of itself, and typically moves a centre by 0.1 eV, or by 0.3 for an early metal's d and 0.7 for a metal's p."}, "notes": ["Our DFT code projects the states on free atoms' orbitals, made orthogonal by Löwdin's method, and our own script averages over energy, so counts and shares are approximate.", "A shell's centre is the mean energy of the middle 80% of its filled states, over all its element's atoms, and its marks are the means around their 10% and 90% points. Its count includes its share of the bonds, so a formally empty shell has one too.", "Energies are from the Fermi level, and states are counted down to −12 eV, or −17 for Y 4d. A shell may have gaps between its marks, so its centre is a mean and needn't be a level. Weight in a distant band can pull a mark far out, and the centre too.", "Densities of states are of both spins, and are converged to about 5%, except beside narrow peaks and in dips. Those at the Fermi level are averaged over about 0.1 eV, so beside a steep edge they take in its tail.", "The rest of the states lies in shells that aren't named, such as most elements' outer s, or in no orbital, as between the atoms. Most metals' empty p shells aren't projected on, so their neighbours' counts and shares take in part of that weight.", "The d shell of Y is wide enough to take in part of the neighbours' states, so its weight in the filled states and at the Fermi level can be too high.", "The remaining notes are on the crystal's structure and ground state.", "r²SCAN puts the magnetic metals Cr, Fe and Co too low in energy beside many of their compounds, so one that has been made can seem unstable, most of all where that element is among its competing phases.", "r²SCAN can give a metal moments that are too large, or that the real one lacks, and can choose the wrong order."], "structure": {"cell": {"a": 4.996, "c": 24.555}, "sites": [["Y", "3a", 0, 0, 0], ["Y", "3a", 0, 0, 0.1291], ["Y", "3a", 0, 0, 0.5088], ["Mn", "3a", 0, 0, 0.6289], ["Co", "3a", 0, 0, 0.3127], ["Co", "3a", 0, 0, 0.8167], ["Co", "9b", 0.1639, 0.8361, 0.9019], ["Co", "9b", 0.1689, 0.8311, 0.3966]], "relaxed_in": "r²SCAN", "starting_structure": "a calculated one from the Alexandria database"}, "values": {"filled_shells": {"Y 4d": {"electrons_per_atom": 2.5, "centre_eV": -2.55, "lower_mark_eV": -4.7, "upper_mark_eV": -0.7}, "Mn 3d": {"electrons_per_atom": 5.5, "centre_eV": -2.93, "lower_mark_eV": -4.3, "upper_mark_eV": -1.5}, "Co 3d": {"electrons_per_atom": 7.8, "centre_eV": -2.46, "lower_mark_eV": -4.1, "upper_mark_eV": -0.9}}, "states_at_the_fermi_level_per_eV_per_atom": 0.82, "mean_states_per_eV_per_atom_in_ranges_from_the_fermi_level": {"−1.5 to 0 eV": 0.98, "−0.3 to 0 eV": 0.81, "0 to 0.3 eV": 0.95, "0 to 1.5 eV": 0.92}, "shares_at_the_fermi_level_percent": {"Co 3d": 74, "Y 4d": 12, "Mn 3d": 2, "the rest": 12}, "states_at_the_fermi_level_per_eV_per_atom_of_its_element": {"Y 4d": 0.38, "Mn 3d": 0.2, "Co 3d": 0.92}}, "ground_state": {"method": "r²SCAN", "program": "our DFT code", "energy_above_hull_meV_per_atom": 52, "magnetic_order": "ferromagnetic"}, "notes_on_the_results": {"notes": ["Within 1.5 eV of the Fermi level the density of states, per eV and atom and averaged over about 0.1 eV, is highest (1.72) at the lower end of that range. Within 1.5 eV of the Fermi level it is lowest (0.51) at +0.45 eV."]}, "run_times": {"this_property": ["Our DFT code, r²SCAN single point with density of states (12 atoms, 8×8×8 k-mesh, 16×16×16 k-mesh for the density of states, spin-polarised): 3.3 min on 16 vCPUs (AMD EPYC)."]}}